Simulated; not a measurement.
{"material": "Y₀.₅Bi₀.₅GaO₃/YGaO₃ on YGaO₃(001)", "family": "junctions of perovskite oxides", "design": {"substrate": "YGaO3", "face": "001", "first": "Y0.5Bi0.5GaO3", "second": "YGaO3"}, "junction": "Y₀.₅Bi₀.₅GaO₃/YGaO₃ on YGaO₃(001)", "structure": "perovskite", "substrate": "YGaO₃", "face": "(001)", "method": {"program": "dft", "version": "0.2.0 for most permittivities and relaxations of superlattices", "settings": "PAW at 520 eV. Each layer is relaxed in r²SCAN as a strained bulk crystal. Its band edges are those of a dielectric-dependent hybrid, which is PBE0 with its share of exact exchange set once to the inverse of the layer's electronic permittivity in r²SCAN. r²SCAN adds the shifts from a finer k-mesh and from spin–orbit coupling. The potentials at the atoms of an r²SCAN superlattice line up the two layers, whose middles are held while the interfaces relax, and the barriers are the mean of its two interfaces'."}, "check_against_measurements": {"summary": "The barrier for holes was compared with five measured junctions (Schafranek et al., 2011; Treske et al., 2015; Baniecki et al., 2017; Kim et al., 2019; Hoffmann et al., 2026), which are too few for a verdict. Two of the five are photoemission values that their authors think 0.3 and 0.4 eV too small, and two more junctions were left out since laboratories disagree. Its mean error was 0.58 eV in a value, more than the measured values' mean size of 0.34 eV, and 0.43 eV in a change between two junctions, which beats predicting no change (0.73 eV) only through one of the five. Two barriers calculated as 1.1 eV were measured as 0.16 and 0.30 eV, and one calculated as −0.54 eV as 0.15 eV. HSE06, which hadn't been chosen beforehand, did better on the same five, with 0.37 eV in a value and 0.16 eV in a change. The barrier for electrons did worse than predicting no change, with a mean error of 1.2 eV on six junctions, whose values were derived from valence offsets and gaps, or from tunnelling fits that their authors call underestimates (Kim et al., 2017 and 2019; Cho et al., 2021). Alloys and the gaps are unchecked.", "properties": {"barrier for holes": {"bar": "missed, with too few cases, an error in a change of 0.43 eV, against a bar of 0.35 and 0.73 for predicting no change, and an error in a value of 0.58 eV, against a bar of 0.17", "least_change_taken_as_resolved": "0.75 eV"}}, "failed": {"barrier for electrons": "an error in a change of 0.83 eV, against a bar of 0.13 and 0.27 for predicting no change"}}, "warnings": "An alloy is one small ordered cell, the interfaces are undoped, and the atoms don't vibrate. Whether a layer could be grown, or would relax its strain, separate or take another structure, is untested. Each bulk layer keeps a centre of inversion, so a ferroelectric is calculated unpolarised. The superlattice's free planes can polarise. In five junctions with a titanate, barring their moves in the plane changed the r²SCAN line-up by up to 0.05 eV. Relaxed in the DFT code's r²SCAN, eleven alloys' lattice constants lay from 0.1% below to 0.8% above the interpolated ones, so an alloy's strains can be out by that much. Two B cations in equal amounts are in rock-salt order, whose gap may be far from a random alloy's. The layers share an AO plane at one interface and a BO₂ plane at the other, and the barriers are the mean of the two. Those planes leave no charge even where the cations' valences differ, so any electron gas is left out.", "definitions": "The barrier for electrons is the second layer's conduction edge less the first's, and that for holes is the first's valence edge less the second's. Of the four methods, the last is the result, and the only one that the check against measurements speaks of. The substrate only sets the lattice in the plane. Strain is positive under tension, against a lattice that in an alloy is interpolated linearly between calculated ones.", "barriers_from_the_first_layer_into_the_second_eV": {"r²SCAN": {"electrons": -0.087, "holes": 0.849}, "HSE06": {"electrons": 0.006, "holes": 1.065}, "dielectric-dependent hybrid": {"electrons": 0.094, "holes": 1.263}, "that hybrid with spin–orbit coupling": {"electrons": 0.905, "holes": 1.263}}, "calculated_alignment": "straddling (type I)", "layers": [{"material": "Y₀.₅Bi₀.₅GaO₃", "is_an_ordered_model_of_an_alloy": true, "strains_along_the_cell_vectors_in_the_plane_percent": [-1.03, -1.03], "principal_strains_in_the_plane_percent": [-1.03, -1.03], "strain_along_the_growth_percent": 0.86, "mean_bonds_A": {"Ga–O": 1.983}, "mean_B_O_B_angles_degrees": {"in the plane": 149.1, "across the plane": 149.6}, "electronic_permittivity_r2scan": 5.06, "share_of_exact_exchange": 0.198, "orbitals_of_the_edges_r2scan": {"valence": {"O 2s": 0.006, "O 2p": 0.781, "Ga 4p": 0.005, "Y 4d": 0.011, "Bi 6s": 0.188, "Bi 6p": 0.005}, "conduction": {"O 2s": 0.083, "O 2p": 0.117, "Ga 4p": 0.031, "Y 4d": 0.122, "Bi 6p": 0.645}}, "gap_eV": {"r²SCAN": 4.135, "HSE06": 4.817, "dielectric-dependent hybrid": 5.141, "that hybrid with spin–orbit coupling": 4.325}, "structure_before_relaxing_A": {"symbols": ["O", "O", "O", "O", "O", "O", "O", "O", "O", "O", "O", "O", "Ga", "Ga", "Ga", "Ga", "Y", "Bi", "Y", "Bi"], "cell": [[5.374, 0.0, 0.0], [0.0, 5.374, 0.0], [0.0, 0.0, 7.726912]], "positions": [[1.20915, 1.47785, -0.193177], [3.89615, 1.20915, 0.193177], [1.47785, 4.16485, -0.193177], [4.16485, 3.89615, 0.193177], [0.268694, 0.0, 1.931728], [2.418306, 2.687, 1.931728], [1.20915, 1.47785, 4.056633], [3.89615, 1.20915, 3.670279], [1.47785, 4.16485, 4.056633], [4.16485, 3.89615, 3.670279], [-0.268694, 0.0, 5.795184], [2.955694, 2.687, 5.795184], [0.0, 0.0, 0.0], [2.687, 2.687, 0.0], [0.0, 0.0, 3.863456], [2.687, 2.687, 3.863456], [2.687, 0.0, 1.931728], [0.0, 2.687, 1.931728], [2.687, 0.0, 5.795184], [0.0, 2.687, 5.795184]]}, "structure_after_relaxing_A": {"symbols": ["O", "O", "O", "O", "O", "O", "O", "O", "O", "O", "O", "O", "Ga", "Ga", "Ga", "Ga", "Y", "Bi", "Y", "Bi"], "cell": [[5.374, 0.0, 0.0], [0.0, 5.374, 0.0], [0.0, 0.0, 7.745283]], "positions": [[1.118628, 1.558942, 7.351082], [3.746273, 1.074119, 0.383591], [1.627727, 4.299881, 7.361693], [4.255372, 3.815058, 0.394202], [0.542427, 0.082729, 1.936321], [2.213011, 2.862019, 1.936321], [1.118628, 1.558942, 4.266843], [3.746273, 1.074119, 3.489051], [1.627727, 4.299881, 4.256232], [4.255372, 3.815058, 3.47844], [4.831573, -0.082729, 5.808962], [3.160989, 2.511981, 5.808962], [-0.0, 0.0, 0.0], [2.687, 2.687, 0.0], [-0.0, 0.0, 3.872642], [2.687, 2.687, 3.872642], [2.757125, -0.268931, 1.936321], [-0.064128, 2.459999, 1.936321], [2.616875, 0.268931, 5.808962], [0.064128, 2.914001, 5.808962]]}}, {"material": "YGaO₃", "is_an_ordered_model_of_an_alloy": false, "strains_along_the_cell_vectors_in_the_plane_percent": [0.0, 0.0], "principal_strains_in_the_plane_percent": [0.0, 0.0], "strain_along_the_growth_percent": -0.26, "mean_bonds_A": {"Ga–O": 1.982}, "mean_B_O_B_angles_degrees": {"in the plane": 147.1, "across the plane": 145.4}, "electronic_permittivity_r2scan": 4.2, "share_of_exact_exchange": 0.238, "orbitals_of_the_edges_r2scan": {"valence": {"O 2p": 0.959, "Ga 3d": 0.035}, "conduction": {"O 2s": 0.299, "O 2p": 0.12, "Ga 4s": 0.414, "Y 4s": 0.011, "Y 5s": 0.154}}, "gap_eV": {"r²SCAN": 4.897, "HSE06": 5.888, "dielectric-dependent hybrid": 6.498, "that hybrid with spin–orbit coupling": 6.492}, "structure_before_relaxing_A": {"symbols": ["O", "O", "O", "O", "O", "O", "O", "O", "O", "O", "O", "O", "Ga", "Ga", "Ga", "Ga", "Y", "Y", "Y", "Y"], "cell": [[5.374, 0.0, 0.0], [0.0, 5.374, 0.0], [0.0, 0.0, 7.6]], "positions": [[1.20915, 1.47785, -0.19], [3.89615, 1.20915, 0.19], [1.47785, 4.16485, -0.19], [4.16485, 3.89615, 0.19], [0.268701, 0.0, 1.9], [2.418299, 2.687, 1.9], [1.20915, 1.47785, 3.99], [3.89615, 1.20915, 3.61], [1.47785, 4.16485, 3.99], [4.16485, 3.89615, 3.61], [-0.268701, 0.0, 5.7], [2.955701, 2.687, 5.7], [0.0, 0.0, 0.0], [2.687, 2.687, 0.0], [0.0, 0.0, 3.8], [2.687, 2.687, 3.8], [2.687, 0.0, 1.9], [0.0, 2.687, 1.9], [2.687, 0.0, 5.7], [0.0, 2.687, 5.7]]}, "structure_after_relaxing_A": {"symbols": ["O", "O", "O", "O", "O", "O", "O", "O", "O", "O", "O", "O", "Ga", "Ga", "Ga", "Ga", "Y", "Y", "Y", "Y"], "cell": [[5.374, 0.0, 0.0], [0.0, 5.374, 0.0], [0.0, 0.0, 7.580195]], "positions": [[1.070983, 1.611332, 7.168324], [3.757983, 1.075668, 0.411871], [1.616017, 4.298332, 7.168324], [4.303017, 3.762668, 0.411871], [0.562986, 0.175404, 1.895049], [2.124014, 2.862404, 1.895049], [1.070983, 1.611332, 4.201968], [3.757983, 1.075668, 3.378226], [1.616017, 4.298332, 4.201968], [4.303017, 3.762668, 3.378226], [4.811014, -0.175404, 5.685146], [3.249986, 2.511596, 5.685146], [0.0, -0.0, -0.0], [2.687, 2.687, -0.0], [0.0, 0.0, 3.790097], [2.687, 2.687, 3.790097], [2.760204, -0.308534, 1.895049], [-0.073204, 2.378466, 1.895049], [2.613796, 0.308534, 5.685146], [0.073204, 2.995534, 5.685146]]}}], "superlattice": {"thicknesses_A": {"Y₀.₅Bi₀.₅GaO₃": 21.3, "YGaO₃": 24.6}, "atoms_held": [1, 3, 6, 8, 11, 14, 17, 20, 23, 26, 29, 31, 34, 36, 39, 42, 45, 48, 51, 53, 56, 59, 63, 66, 70, 73, 76, 79, 82, 85, 89, 92, 95, 98, 102, 105, 108, 111, 115, 118], "structure_before_relaxing_A": {"symbols": ["O", "O", "O", "O", "O", "O", "O", "O", "O", "O", "O", "O", "O", "O", "O", "O", "O", "O", "O", "O", "O", "O", "O", "O", "O", "O", "O", "O", "O", "O", "O", "O", "O", "Ga", "Ga", "Ga", "Ga", "Ga", "Ga", "Ga", "Ga", "Ga", "Ga", "Ga", "Y", "Y", "Y", "Bi", "Bi", "Bi", "Y", "Y", "Bi", "Bi", "Bi", "O", "O", "O", "O", "O", "O", "O", "O", "O", "O", "O", "O", "O", "O", "O", "O", "O", "O", "O", "O", "O", "O", "O", "O", "O", "O", "O", "O", "O", "O", "O", "O", "O", "O", "O", "O", "O", "O", "O", "Ga", "Ga", "Ga", "Ga", "Ga", "Ga", "Ga", "Ga", "Ga", "Ga", "Ga", "Ga", "Ga", "Y", "Y", "Y", "Y", "Y", "Y", "Y", "Y", "Y", "Y", "Y", "Y", "Y"], "cell": [[5.374, 0.0, 0.0], [0.0, 5.374, 0.0], [0.0, 0.0, 45.935162]], "positions": [[1.118628, 1.558942, 45.540961], [1.118628, 1.558942, 7.351082], [1.118628, 1.558942, 15.096365], [3.746273, 1.074119, 8.128874], [3.746273, 1.074119, 15.874157], [1.627727, 4.299881, 45.551572], [1.627727, 4.299881, 7.361693], [1.627727, 4.299881, 15.106976], [4.255372, 3.815058, 8.139485], [4.255372, 3.815058, 15.884768], [0.542427, 0.082729, 1.936321], [0.542427, 0.082729, 9.681604], [0.542427, 0.082729, 17.426887], [2.213011, 2.862019, 1.936321], [2.213011, 2.862019, 9.681604], [2.213011, 2.862019, 17.426887], [1.118628, 1.558942, 4.266843], [1.118628, 1.558942, 12.012126], [1.118628, 1.558942, 19.757409], [3.746273, 1.074119, 3.489051], [3.746273, 1.074119, 11.234334], [3.746273, 1.074119, 18.979617], [1.627727, 4.299881, 4.256232], [1.627727, 4.299881, 12.001515], [1.627727, 4.299881, 19.746798], [4.255372, 3.815058, 3.47844], [4.255372, 3.815058, 11.223723], [4.255372, 3.815058, 18.969006], [4.831573, 5.291271, 5.808962], [4.831573, 5.291271, 13.554245], [3.160989, 2.511981, 5.808962], [3.160989, 2.511981, 13.554245], [3.160989, 2.511981, 21.299528], [0.0, -0.0, -0.0], [0.0, -0.0, 7.745283], [0.0, -0.0, 15.490566], [2.687, 2.687, 7.745283], [2.687, 2.687, 15.490566], [0.0, -0.0, 3.872642], [0.0, -0.0, 11.617925], [0.0, -0.0, 19.363208], [2.687, 2.687, 3.872642], [2.687, 2.687, 11.617925], [2.687, 2.687, 19.363208], [2.757125, 5.105069, 1.936321], [2.757125, 5.105069, 9.681604], [2.757125, 5.105069, 17.426887], [5.309872, 2.459999, 1.936321], [5.309872, 2.459999, 9.681604], [5.309872, 2.459999, 17.426887], [2.616875, 0.268931, 5.808962], [2.616875, 0.268931, 13.554245], [0.064128, 2.914001, 5.808962], [0.064128, 2.914001, 13.554245], [0.064128, 2.914001, 21.299528], [1.070983, 1.611332, 22.782706], [1.070983, 1.611332, 30.362901], [1.070983, 1.611332, 37.943096], [3.757983, 1.075668, 23.606448], [3.757983, 1.075668, 31.186643], [3.757983, 1.075668, 38.766838], [3.757983, 1.075668, 0.411871], [1.616017, 4.298332, 22.782706], [1.616017, 4.298332, 30.362901], [1.616017, 4.298332, 37.943096], [4.303017, 3.762668, 23.606448], [4.303017, 3.762668, 31.186643], [4.303017, 3.762668, 38.766838], [4.303017, 3.762668, 0.411871], [0.562986, 0.175404, 25.089626], [0.562986, 0.175404, 32.669821], [0.562986, 0.175404, 40.250016], [2.124014, 2.862404, 25.089626], [2.124014, 2.862404, 32.669821], [2.124014, 2.862404, 40.250016], [1.070983, 1.611332, 27.396545], [1.070983, 1.611332, 34.97674], [1.070983, 1.611332, 42.556935], [3.757983, 1.075668, 26.572803], [3.757983, 1.075668, 34.152998], [3.757983, 1.075668, 41.733193], [1.616017, 4.298332, 27.396545], [1.616017, 4.298332, 34.97674], [1.616017, 4.298332, 42.556935], [4.303017, 3.762668, 26.572803], [4.303017, 3.762668, 34.152998], [4.303017, 3.762668, 41.733193], [4.811014, 5.198596, 21.299528], [4.811014, 5.198596, 28.879723], [4.811014, 5.198596, 36.459918], [4.811014, 5.198596, 44.040113], [3.249986, 2.511596, 28.879723], [3.249986, 2.511596, 36.459918], [3.249986, 2.511596, 44.040113], [-0.0, -0.0, 23.194577], [-0.0, -0.0, 30.774772], [-0.0, -0.0, 38.354967], [2.687, 2.687, 23.194577], [2.687, 2.687, 30.774772], [2.687, 2.687, 38.354967], [2.687, 2.687, 0.0], [-0.0, -0.0, 26.984674], [-0.0, -0.0, 34.564869], [-0.0, -0.0, 42.145064], [2.687, 2.687, 26.984674], [2.687, 2.687, 34.564869], [2.687, 2.687, 42.145064], [2.760204, 5.065466, 25.089626], [2.760204, 5.065466, 32.669821], [2.760204, 5.065466, 40.250016], [5.300796, 2.378466, 25.089626], [5.300796, 2.378466, 32.669821], [5.300796, 2.378466, 40.250016], [2.613796, 0.308534, 21.299528], [2.613796, 0.308534, 28.879723], [2.613796, 0.308534, 36.459918], [2.613796, 0.308534, 44.040113], [0.073204, 2.995534, 28.879723], [0.073204, 2.995534, 36.459918], [0.073204, 2.995534, 44.040113]]}, "structure_after_relaxing_A": {"symbols": ["O", "O", "O", "O", "O", "O", "O", "O", "O", "O", "O", "O", "O", "O", "O", "O", "O", "O", "O", "O", "O", "O", "O", "O", "O", "O", "O", "O", "O", "O", "O", "O", "O", "Ga", "Ga", "Ga", "Ga", "Ga", "Ga", "Ga", "Ga", "Ga", "Ga", "Ga", "Y", "Y", "Y", "Bi", "Bi", "Bi", "Y", "Y", "Bi", "Bi", "Bi", "O", "O", "O", "O", "O", "O", "O", "O", "O", "O", "O", "O", "O", "O", "O", "O", "O", "O", "O", "O", "O", "O", "O", "O", "O", "O", "O", "O", "O", "O", "O", "O", "O", "O", "O", "O", "O", "O", "O", "Ga", "Ga", "Ga", "Ga", "Ga", "Ga", "Ga", "Ga", "Ga", "Ga", "Ga", "Ga", "Ga", "Y", "Y", "Y", "Y", "Y", "Y", "Y", "Y", "Y", "Y", "Y", "Y", "Y"], "cell": [[5.374, 0.0, 0.0], [0.0, 5.374, 0.0], [0.0, 0.0, 45.935162]], "positions": [[1.071672, 1.599274, 45.515862], [1.118628, 1.558942, 7.351082], [1.118113, 1.559447, 15.093113], [3.746273, 1.074119, 8.128874], [3.745374, 1.073411, 15.867243], [1.58576, 4.276314, 45.52492], [1.627727, 4.299881, 7.361693], [1.6283, 4.300551, 15.1042], [4.255372, 3.815058, 8.139485], [4.256872, 3.814052, 15.876908], [0.541516, 0.079741, 1.932118], [0.542427, 0.082729, 9.681604], [0.540693, 0.08476, 17.416706], [2.208537, 2.863286, 1.933633], [2.213011, 2.862019, 9.681604], [2.213147, 2.860315, 17.415988], [1.121431, 1.555961, 4.271409], [1.118628, 1.558942, 12.012126], [1.119386, 1.560753, 19.745406], [3.740396, 1.068948, 3.499977], [3.746273, 1.074119, 11.234334], [3.744638, 1.074828, 18.972659], [1.628431, 4.299309, 4.251515], [1.627727, 4.299881, 12.001515], [1.633281, 4.306329, 19.721319], [4.255701, 3.81542, 3.474111], [4.255372, 3.815058, 11.223723], [4.253747, 3.819352, 18.952001], [4.832715, 5.289522, 5.809231], [4.831573, 5.291271, 13.554245], [3.161773, 2.514556, 5.810187], [3.160989, 2.511981, 13.554245], [3.166111, 2.513287, 21.282367], [-0.006248, 0.021578, 0.00784], [0.0, 0.0, 7.745283], [-0.000352, 0.001099, 15.485467], [2.687, 2.687, 7.745283], [2.687395, 2.687386, 15.484889], [-0.001249, 0.005072, 3.873021], [0.0, 0.0, 11.617925], [0.001238, -0.002342, 19.348728], [2.687969, 2.684076, 3.874445], [2.687, 2.687, 11.617925], [2.686915, 2.691795, 19.347142], [2.755787, 5.099814, 1.954506], [2.757125, 5.105069, 9.681604], [2.754842, 5.106296, 17.417574], [5.315513, 2.475177, 1.922467], [5.309872, 2.459999, 9.681604], [5.309862, 2.461809, 17.417328], [2.617219, 0.268997, 5.808276], [2.616875, 0.268931, 13.554245], [0.064925, 2.913937, 5.809575], [0.064128, 2.914001, 13.554245], [0.058345, 2.903776, 21.294077], [1.107642, 1.582093, 22.830972], [1.070983, 1.611332, 30.362901], [1.070902, 1.611849, 37.943075], [3.788277, 1.098943, 23.618619], [3.757983, 1.075668, 31.186643], [3.75786, 1.075918, 38.766788], [3.707997, 1.046242, 0.3861], [1.665351, 4.328604, 22.825811], [1.616017, 4.298332, 30.362901], [1.615551, 4.298255, 37.942325], [4.303354, 3.776346, 23.628337], [4.303017, 3.762668, 31.186643], [4.302862, 3.763645, 38.767604], [4.267931, 3.793511, 0.382593], [0.561857, 0.169671, 25.105278], [0.562986, 0.175404, 32.669821], [0.564099, 0.176061, 40.249664], [2.127756, 2.863252, 25.102031], [2.124014, 2.862404, 32.669821], [2.125333, 2.863715, 40.250093], [1.067639, 1.614618, 27.398796], [1.070983, 1.611332, 34.97674], [1.073602, 1.612243, 42.555898], [3.757056, 1.076801, 26.581763], [3.757983, 1.075668, 34.152998], [3.760282, 1.077511, 41.73032], [1.615697, 4.29897, 27.405318], [1.616017, 4.298332, 34.97674], [1.617476, 4.298283, 42.558208], [4.302457, 3.762529, 26.584438], [4.303017, 3.762668, 34.152998], [4.306896, 3.761706, 41.737189], [4.833032, 5.297051, 21.283448], [4.810327, 5.19929, 28.884557], [4.811014, 5.198596, 36.459918], [4.812596, 5.205072, 44.036987], [3.249514, 2.511588, 28.884412], [3.249986, 2.511596, 36.459918], [3.247496, 2.512164, 44.040098], [0.007655, -0.019008, 23.203302], [0.0, 0.0, 30.774772], [0.000221, 0.000484, 38.354937], [2.695349, 2.687599, 23.217365], [2.687, 2.687, 30.774772], [2.687223, 2.687498, 38.355049], [2.679481, 2.688339, -0.006097], [-0.000342, -0.002701, 26.992885], [0.0, 0.0, 34.564869], [0.001171, 0.004395, 42.145402], [2.687321, 2.691141, 26.993289], [2.687, 2.687, 34.564869], [2.687837, 2.684668, 42.145075], [2.760165, 5.075025, 25.090708], [2.760204, 5.065466, 32.669821], [2.760887, 5.066299, 40.251444], [5.302678, 2.372179, 25.113561], [5.300796, 2.378466, 32.669821], [5.301273, 2.379616, 40.249127], [2.619249, 0.278416, 21.261885], [2.614182, 0.309469, 28.882845], [2.613796, 0.308534, 36.459918], [2.614026, 0.300524, 44.052144], [0.072728, 2.996175, 28.884888], [0.073204, 2.995534, 36.459918], [0.073481, 3.003371, 44.028232]]}}, "run_times": ["r²SCAN relaxation of a strained layer in the DFT code, 4 runs (20 atoms): 26 to 62 s each on 16 vCPUs (AMD EPYC, Intel Xeon).", "r²SCAN bands and permittivity of a strained layer in the DFT code, 2 runs (20 atoms): 87 to 131 s each on 16 vCPUs (Intel Xeon).", "r²SCAN, HSE06, dielectric-dependent hybrid and spin–orbit levels of a strained layer in the DFT code, 2 runs (20 atoms): 77 to 178 s each on 16 vCPUs (AMD EPYC, Intel Xeon).", "r²SCAN relaxation of the superlattice (120 atoms): 132 s on 16 vCPUs (AMD EPYC)."]}